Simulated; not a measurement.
{"formula": "TiRhBi", "space_group": "F-43m", "property": "Seebeck coefficient against doping and temperature", "of": {"carriers": "holes"}, "method": {"name": "Boltzmann equation at a constant relaxation time, on HSE06's bands with spin–orbit coupling", "program": "The DFT code and BoltzTraP2 26.3.1", "known_error": "In our tests on 16 doped crystals with gaps under 1 eV in r²SCAN, it missed 66 measured coefficients by 20 μV/K in the median, and nine in ten by under 70. Our tests had bands that were fitted to HSE06's levels at fewer k-points."}, "notes": ["In an intermetallic compound of a transition metal, HSE06 can make the gap far too wide.", "Each mass is that of one parabolic band with as many holes and the same conductivity or Seebeck coefficient. Those are of the holes alone, and count the undoped crystal's own among them.", "While one sign of carrier conducts, the coefficient depends on how the relaxation time changes with energy, and not on its length. The second set of values has scattering in proportion to the density of states, which in doped crystals missed measurements by more, nearly always falling short, and sometimes had the wrong sign.", "Doping only moves the Fermi level in the static crystal's bands, which is crude at 10²¹ per cm³. Phonon drag and polarons are left out, and whether the crystal can be so doped or so heated isn't calculated."], "caution": "Some of these results are doubtful; see the notes after them.", "structure": {"cell": {"a": 6.231}, "sites": [["Ti", "4a", 0, 0, 0], ["Rh", "4c", 0.25, 0.25, 0.25], ["Bi", "4b", 0.5, 0.5, 0.5]], "relaxed_in": "r²SCAN", "starting_structure": "a calculated one from the Open Quantum Materials Database"}, "values": {"net_doping_per_cm3": [1e+18, 1e+19, 1e+20, 1e+21], "seebeck_coefficient_microvolt_per_K": {"300 K": [576, 379, 194, 66], "600 K": [681, 483, 289, 127], "900 K": [669, 548, 353, 178]}, "seebeck_coefficient_with_scattering_by_density_of_states_microvolt_per_K": {"300 K": [518, 322, 142, 35], "600 K": [615, 417, 226, 71], "900 K": [646, 474, 279, 107]}, "conductivity_over_relaxation_time_1e18_per_ohm_m_s": {"300 K": [0.026, 0.26, 2.5, 24], "600 K": [0.024, 0.24, 2.4, 23], "900 K": [0.027, 0.23, 2.3, 22]}, "undoped_seebeck_coefficient_microvolt_per_K": {"600 K": 431, "900 K": 321}, "undoped_seebeck_coefficient_with_scattering_by_density_of_states_microvolt_per_K": {"600 K": 886, "900 K": 606}, "undoped_conductivity_over_relaxation_time_1e18_per_ohm_m_s": {"600 K": 0.00013, "900 K": 0.011}, "undoped_carriers_of_each_sign_per_cm3": {"600 K": 3600000000000000.0, "900 K": 3.5e+17}, "fermi_level_below_the_valence_band_top_eV": {"300 K": [-0.11, -0.05, 0.02, 0.17], "600 K": [-0.27, -0.15, -0.03, 0.15], "900 K": [-0.46, -0.29, -0.1, 0.12]}, "conductivity_mass_in_electron_masses": {"300 K": [1.1, 1.1, 1.1, 1.2], "600 K": [1.2, 1.2, 1.2, 1.2], "900 K": [1.2, 1.2, 1.2, 1.3]}, "seebeck_mass_in_electron_masses": {"300 K": [1.9, 1.9, 2.0, 2.3], "600 K": [2.1, 2.1, 2.2, 2.4], "900 K": [2.4, 2.4, 2.4, 2.6]}, "highest_power_factor_over_relaxation_time_1e10_W_per_m_K2_s": {"300 K": 11, "600 K": 37, "900 K": 70}, "doping_at_that_power_factor_per_cm3": {"300 K": 4e+20, "600 K": 1e+21, "900 K": 1e+21}, "seebeck_coefficient_at_that_power_factor_microvolt_per_K": {"300 K": 108, "600 K": 127, "900 K": 178}, "gap_of_these_bands_eV": 1.21}, "ground_state": {"method": "r²SCAN", "program": "dft", "energy_above_hull_meV_per_atom": 0, "magnetic_order": "none"}, "notes_on_the_results": {"notes": ["HSE06's levels were calculated at every k-point. A rough fit to them, from r²SCAN's bands, served only to choose the first of those k-points.", "The bands have a gap of 1.21 eV, against a gap of 0.87 eV in r²SCAN with spin–orbit coupling.", "Within 0.3 eV of their top, the valence bands have maxima at Γ (one valley, shared by 2 bands) and at Γ (one valley, 0.25 eV lower).", "The sums count the calculated bands' states within 1.2 eV of the band edges, with BoltzTraP2's limit on the Fermi function's argument (fd._FD_XMAX) set to 60. For the second set, our script finds the mean squared velocity at each energy in bins of 0.005 meV, on up to eight randomly shifted k-meshes.", "BoltzTraP2 interpolated the bands from 130 k-points that symmetry leaves distinct, and misses further points near the edges by about 2 meV. As a check, the sums were repeated with those further points in the interpolation, with other random shifts. That changes the given tables of Seebeck coefficients and conductivities by 2% or less, with a coefficient's size taken as at least 86 μV/K and at most 500.", "The undoped crystal's own electrons and holes change the coefficient by 10 μV/K or more up to 10¹⁸ per cm³ at 900 K, and the second set's often at heavier doping and lower temperature too. Those values hang on the gap, and on giving electrons and holes the same relaxation time.", "The undoped values hang on the gap, and the coefficient above all on the assumption that electrons and holes have the same relaxation time. At 600 K they hold only for a perfect crystal, since a real one's defects can outnumber so few carriers. At 300 K so few carriers cross the gap that they aren't given.", "The highest power factor is sought among the dopings of 10¹⁷ to 10²¹ per cm³ that give the coefficient the carriers' own sign, and leave the Fermi level within 0.5 eV of the gap. At 600 and 900 K it is still rising at one of those limits.", "The remaining notes are on the crystal's structure and ground state.", "Spin–orbit coupling narrows the gap in r²SCAN little, if at all. In our tests on such compounds of Pb, Bi or Po, that gap was typically 20 to 30% narrower than HSE06's, which may itself be too wide."]}, "run_times": {"this_property": ["r²SCAN+SOC single point with band energies, 7 runs (3 atoms, 7×7×7 k-mesh): from 10 s (bands at 18 k-points) to 30 s (bands at 103 k-points) on 4 vCPUs, summing to 1.9 min.", "Gaussian-process model of a hybrid's correction to the bands, 5 runs: 1 to 4 s each on 4 vCPUs (Intel Xeon), summing to 14 s.", "HSE06+SOC single point with band energies, 4 runs (3 atoms, 5×5×5 k-mesh, light settings): from 18 s (bands at 20 k-points) to 31 s (bands at 28 k-points) on 16 vCPUs (AMD EPYC), summing to 1.8 min.", "HSE06+SOC single point with band energies (3 atoms, 5×5×5 k-mesh, bands at 213 k-points, light settings): 3.9 min on 16 vCPUs (Intel Xeon).", "BoltzTraP2, band interpolation and Boltzmann transport, 2 runs (3 atoms, 16 bands): 43 s (130 irreducible k-points) and 45 s (170 irreducible k-points) on 4 vCPUs (Intel Xeon).", "BoltzTraP2, band interpolation and search for valleys (3 atoms, 16 bands, 130 irreducible k-points): 6 s on 4 vCPUs (Intel Xeon).", "Together these used 1.8 vCPU-hours."]}}